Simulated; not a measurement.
{"formula": "KGeBr3", "space_group": "P2_1/m", "property": "effective masses", "method": {"name": "r²SCAN+rVV10 without spin–orbit coupling or phonons, as the bare bands' conductivity masses, averaged over each edge's carriers at 300 K", "program": "The DFT code and BoltzTraP2 26.3.1", "known_error": "In our tests against HSE06 with spin–orbit coupling, r²SCAN's mean masses were 8% off for the electrons of 12 semiconductors and 13% off for the holes of nine, which were mostly too light."}, "notes": ["A carrier's mass is the harmonic mean over directions.", "The distance to the next band is the least at one k-point, among the states within 0.1 eV of the edge.", "Coordinates of k are in the reciprocal axes of the conventional cell.", "The remaining notes are on the crystal's structure and ground state.", "The gap of a halide in r²SCAN+rVV10 is typically 25 to 35% too narrow, by our tests."], "values": {"electron_mass_mₑ": 0.52, "electron_masses_by_direction_mₑ": {"at 2° from a": 0.21, "along b": 1.3, "at 2° from the normal to the ab plane": 4.1}, "electron_density_of_states_mass_mₑ": 0.93, "effective_density_of_conduction_states_at_300_K_per_cm3": 2.3e+19, "conduction_bottom_at": "zone-boundary point k = (0.5, 0, 0)", "distance_to_the_next_conduction_band_eV": 0.07, "hole_mass_mₑ": 2.7, "hole_masses_by_direction_mₑ": {"at 2° from a": 1.6, "along b": 2.4, "at 2° from the normal to the ab plane": 17}, "hole_density_of_states_mass_mₑ": 6.5, "effective_density_of_valence_states_at_300_K_per_cm3": 4.1e+20, "valence_top_at": "near k = (0.48, 0.25, −0.42)", "distance_to_the_next_valence_band_eV": 0.0}, "structure": {"cell": {"a": 5.921, "b": 7.289, "c": 7.709, "beta": 105.79}, "sites": [["K", "2e", 0.1814, 0.25, 0.2981], ["Ge", "2e", 0.4328, 0.25, 0.8958], ["Br", "2e", 0.8451, 0.25, 0.8747], ["Br", "4f", 0.3074, 0.5042, 0.6749]], "relaxed_in": "r²SCAN+rVV10", "starting_structure": "a calculated one from the Materials Project"}, "ground_state": {"method": "r²SCAN+rVV10", "program": "dft", "energy_above_hull_meV_per_atom": 0, "magnetic_order": "none"}, "run_times": {"this_property": ["r²SCAN+rVV10 single point with band energies, 6 runs (10 atoms, 36 k-points): from 7 s (bands at 270 k-points) to 31 s (bands at 258 k-points) on 16 vCPUs, summing to 87 s.", "r²SCAN+rVV10 single point with band energies (10 atoms, 36 k-points, bands at 1 k-point): 12 s on 4 vCPUs (Intel Xeon).", "BoltzTraP2, band interpolation and Boltzmann transport (10 atoms, 5 bands, 827 irreducible k-points): 31 s on 4 vCPUs (AMD EPYC).", "Together these used 26 vCPU-minutes."]}}